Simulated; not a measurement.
{"material": "Ca(111) on Nb₂C(01−12) (anti-CdI₂ structure)", "family": "metal films on conducting carbides and nitrides", "design": {"metal": "Ca(111)", "substrate": "Nb2C(01-12)"}, "interface": "Ca(111) on Nb₂C(01−12) (anti-CdI₂ structure)", "metal_structure": "fcc", "model": "A clean film on a clean face, at 0 K. It is strained to a common cell with at least six of its atoms to a layer, and never to a smaller one or a multiple of that, even where the two lattices match, so it usually meets the face at many different sites. The work of adhesion is the work to part them, or twice the metal's surface energy if that is less. The contact angle follows from it by the Young–Dupré equation.", "method": "r²SCAN+rVV10 with PAW at 450 eV, in the DFT code. The learned potential PET-MAD searched for the face's reconstruction and the film's placing, and DFT relaxed the lowest that it found, with the ceramic's lower half held and the film's outer layers rigid. There is no dipole correction. Each material's crystal and surface energy, and an insulator's band edges, were calculated once beforehand, and aren't among this design's timed runs.", "check_against_measurements": {"summary": "The work of adhesion was compared with published wetting, mostly read at second hand (Samsonov 1980, Xiao 1996, Nicholas 1998, Frage 2002, and others). Nearly all is of liquid drops, whose works were divided by 0.78, the median ratio of the liquids' measured tensions to the calculated surface energies. Only six pairs on these crystals were scored, too few for a verdict. Changes between Ag, Cu, Co and Ni on TiN were 0.89 J/m² off, against 1.68 for predicting none. The one change of substrate was 2.7 J/m² off, against a single doubtful angle for Co on ZrN, so the least change is supported only for a change of metal. On TiN and TiC, Ag, Cu, Co and Sn came out 0.5 to 1.2 J/m² too high. Pairs that reacted in the laboratory or were disputed were left out, though some are allowed here, such as Co on TiC. The angle was not scored, and the height is unchecked. Those six are all on the rock salt structure. Two that were found later, Cu on Mo₂C and Ag on Ti₂SnC, were missed by 0.1 and 0.2 J/m². The second was calculated to wet fully, so its value is just twice silver's surface energy. The other structures are unchecked, as are films of Sb, Bi and compounds.", "properties": {"work of adhesion": {"bar": "missed, with an error in a change of 1.30 J/m² where at most 0.45 was allowed, on 4 independent changes where 8 were needed", "least_change_taken_as_resolved": "1.5 J/m²"}}}, "caution": "Some of these results are doubtful; see the notes after them.", "work_of_adhesion_J_per_m2": 1.12, "work_to_part_J_per_m2": 2.01, "work_to_part_before_sides_relax_J_per_m2": 2.2, "work_to_part_by_PET_MAD_J_per_m2": 1.75, "given_back_as_sides_relax_J_per_m2": {"film": 0.17, "ceramic": 0.02}, "contact_angle_degrees": 0, "metal_surface_energy_J_per_m2": 0.56, "ceramic_surface_energy_mean_of_both_faces_J_per_m2": 2.98, "first_layer_above_highest_ceramic_atom_angstrom": 2.12, "first_layer_to_nearest_ceramic_atom": {"Ca–Nb": {"least_angstrom": 2.97, "mean_angstrom": 3.13, "film_atoms": 10, "film_atoms_near_the_least": 10, "near_means_within_angstrom": 0.35}, "Ca–C": {"least_angstrom": 2.52, "mean_angstrom": 3.37, "film_atoms": 10, "film_atoms_near_the_least": 5, "near_means_within_angstrom": 0.35}}, "in_the_top_angstrom_of_a_cell_of_the_bare_face": "2 Nb and 1 C", "area_angstrom2": 137.9, "film_principal_strains": [0.0578, -0.0217], "angle_as_laid_between_film_shortest_in_plane_bond_and_face_shortest_repeat_degrees": 10.3, "k_mesh": [3, 2, 1], "crystals": ["Nb₂C is indexed in P-3m1, with a = 3.127 Å, c = 4.972 Å, as DFT relaxed it. It started from the Materials Project's entry mp-2318, which PET-MAD relaxed first."], "structure_relaxed_by_PET_MAD": {"cell_angstrom": [[3.127, 7.352, 0.0], [-15.635, 7.352, 0.0], [0.0, 0.0, 30.615]], "elements": ["Nb", "Nb", "Nb", "Nb", "Nb", "Nb", "C", "C", "C", "C", "C", "C", "Nb", "Nb", "Nb", "Nb", "Nb", "Nb", "Nb", "Nb", "Nb", "Nb", "Nb", "Nb", "C", "C", "C", "C", "C", "C", "Nb", "Nb", "Nb", "Nb", "Nb", "Nb", "Nb", "Nb", "Nb", "Nb", "Nb", "Nb", "C", "C", "C", "C", "C", "C", "Nb", "Nb", "Nb", "Nb", "Nb", "Nb", "Nb", "Nb", "Nb", "Nb", "Nb", "Nb", "C", "C", "C", "C", "C", "C", "Nb", "Nb", "Nb", "Nb", "Nb", "Nb", "Nb", "Nb", "Nb", "Nb", "Nb", "Nb", "C", "C", "C", "C", "C", "C", "Nb", "Nb", "Nb", "Nb", "Nb", "Nb", "Ca", "Ca", "Ca", "Ca", "Ca", "Ca", "Ca", "Ca", "Ca", "Ca", "Ca", "Ca", "Ca", "Ca", "Ca", "Ca", "Ca", "Ca", "Ca", "Ca", "Ca", "Ca", "Ca", "Ca", "Ca", "Ca", "Ca", "Ca", "Ca", "Ca", "Ca", "Ca", "Ca", "Ca", "Ca", "Ca", "Ca", "Ca", "Ca", "Ca"], "positions_angstrom": [[-10.943, 12.781, 5.5], [-10.943, 5.429, 5.5], [-7.816, 5.429, 5.5], [-4.689, 5.429, 5.5], [1.565, 5.429, 5.5], [-1.562, 5.429, 5.5], [-12.506, 11.296, 5.636], [-9.379, 11.296, 5.636], [-6.252, 11.296, 5.636], [-6.252, 3.944, 5.636], [0.002, 3.944, 5.636], [-3.125, 3.944, 5.636], [-10.942, 9.859, 6.082], [-7.815, 9.859, 6.082], [-4.688, 9.859, 6.082], [-4.688, 2.507, 6.082], [-14.069, 9.859, 6.082], [-1.561, 2.507, 6.082], [-12.507, 7.494, 7.195], [-9.38, 7.494, 7.195], [-6.253, 7.494, 7.195], [-3.126, 7.494, 7.195], [0.0, 0.142, 7.195], [0.0, 7.494, 7.195], [-10.944, 13.334, 7.532], [-10.944, 5.982, 7.532], [-7.817, 5.982, 7.532], [-4.69, 5.982, 7.532], [1.564, 5.982, 7.532], [-1.563, 5.982, 7.532], [-12.507, 11.84, 7.851], [-9.38, 11.84, 7.851], [-9.38, 4.488, 7.851], [-6.254, 4.488, 7.851], [0.0, 4.488, 7.851], [-3.127, 4.488, 7.851], [-10.944, 9.488, 9.018], [-7.817, 9.488, 9.018], [-4.69, 9.488, 9.018], [-1.563, 9.488, 9.018], [-14.071, 9.488, 9.018], [-1.563, 2.136, 9.018], [-12.508, 7.98, 9.327], [-9.381, 7.98, 9.327], [-6.254, 7.98, 9.327], [-3.127, 7.98, 9.327], [-0.0, 0.628, 9.327], [-0.0, 7.98, 9.327], [-10.944, 13.833, 9.659], [-10.945, 6.48, 9.651], [-7.818, 6.482, 9.649], [-4.688, 6.483, 9.655], [1.566, 6.485, 9.656], [-1.557, 6.486, 9.654], [-12.495, 11.457, 10.798], [-9.372, 11.461, 10.795], [-6.255, 11.474, 10.783], [-6.264, 4.138, 10.8], [-0.0, 4.114, 10.797], [-3.14, 4.132, 10.81], [-10.938, 9.968, 11.144], [-7.815, 9.968, 11.123], [-4.693, 9.98, 11.121], [-4.7, 2.638, 11.138], [-14.067, 9.975, 11.148], [-1.569, 2.632, 11.141], [-12.512, 8.45, 11.502], [-9.385, 8.445, 11.482], [-6.251, 8.448, 11.48], [-3.121, 8.46, 11.493], [-0.002, 1.109, 11.517], [-0.0, 8.47, 11.52], [-10.927, 13.415, 12.652], [-10.955, 6.088, 12.637], [-7.841, 6.131, 12.648], [-4.71, 6.144, 12.69], [1.591, 6.074, 12.635], [-1.557, 6.111, 12.654], [-12.488, 11.978, 12.997], [-9.352, 11.968, 13.02], [-9.382, 4.651, 13.036], [-6.299, 4.698, 13.032], [0.002, 4.676, 12.988], [-3.16, 4.714, 13.021], [-10.92, 10.475, 13.196], [-7.783, 10.434, 13.157], [-4.688, 10.477, 13.144], [-4.727, 3.219, 13.17], [-14.09, 10.525, 13.195], [-1.598, 3.231, 13.181], [-9.054, 19.467, 15.556], [-10.104, 15.584, 15.097], [-13.866, 15.657, 15.096], [-12.491, 19.609, 15.543], [-17.82, 15.642, 15.103], [-21.603, 15.674, 15.173], [-15.989, 19.48, 15.616], [-19.782, 19.458, 15.607], [-8.506, 12.042, 15.577], [-6.483, 15.493, 15.068], [-7.386, 18.012, 18.708], [-8.958, 14.366, 18.693], [-13.04, 13.815, 18.739], [-11.426, 17.431, 18.591], [-15.507, 16.76, 18.598], [-19.55, 15.963, 18.663], [-13.96, 20.459, 18.861], [-17.983, 19.673, 18.904], [-22.061, 18.782, 18.772], [-20.496, 22.444, 18.676], [-8.293, 10.306, 21.912], [-6.73, 13.982, 21.912], [-10.795, 13.246, 21.912], [-9.231, 16.922, 21.912], [-13.296, 16.187, 21.912], [-17.361, 15.452, 21.912], [-11.733, 19.863, 21.912], [-15.798, 19.128, 21.912], [-19.863, 18.393, 21.912], [-18.299, 22.069, 21.912], [-9.544, 19.128, 25.115], [-11.107, 15.452, 25.115], [-15.172, 14.717, 25.115], [-13.609, 18.393, 25.115], [-17.674, 17.658, 25.115], [-21.739, 16.922, 25.115], [-16.11, 21.334, 25.115], [-20.176, 20.598, 25.115], [-8.606, 12.511, 25.115], [-7.042, 16.187, 25.115]]}, "structure_relaxed_by_DFT": {"cell_angstrom": [[3.127, 7.352, 0.0], [-15.635, 7.352, 0.0], [0.0, 0.0, 30.615]], "elements": ["Nb", "Nb", "Nb", "Nb", "Nb", "Nb", "C", "C", "C", "C", "C", "C", "Nb", "Nb", "Nb", "Nb", "Nb", "Nb", "Nb", "Nb", "Nb", "Nb", "Nb", "Nb", "C", "C", "C", "C", "C", "C", "Nb", "Nb", "Nb", "Nb", "Nb", "Nb", "Nb", "Nb", "Nb", "Nb", "Nb", "Nb", "C", "C", "C", "C", "C", "C", "Nb", "Nb", "Nb", "Nb", "Nb", "Nb", "Nb", "Nb", "Nb", "Nb", "Nb", "Nb", "C", "C", "C", "C", "C", "C", "Nb", "Nb", "Nb", "Nb", "Nb", "Nb", "Nb", "Nb", "Nb", "Nb", "Nb", "Nb", "C", "C", "C", "C", "C", "C", "Nb", "Nb", "Nb", "Nb", "Nb", "Nb", "Ca", "Ca", "Ca", "Ca", "Ca", "Ca", "Ca", "Ca", "Ca", "Ca", "Ca", "Ca", "Ca", "Ca", "Ca", "Ca", "Ca", "Ca", "Ca", "Ca", "Ca", "Ca", "Ca", "Ca", "Ca", "Ca", "Ca", "Ca", "Ca", "Ca", "Ca", "Ca", "Ca", "Ca", "Ca", "Ca", "Ca", "Ca", "Ca", "Ca"], "positions_angstrom": [[-10.943, 12.781, 5.5], [-10.943, 5.429, 5.5], [-7.816, 5.429, 5.5], [-4.689, 5.429, 5.5], [1.565, 5.429, 5.5], [-1.562, 5.429, 5.5], [-12.506, 11.296, 5.636], [-9.379, 11.296, 5.636], [-6.252, 11.296, 5.636], [-6.252, 3.944, 5.636], [0.002, 3.944, 5.636], [-3.125, 3.944, 5.636], [-10.942, 9.859, 6.082], [-7.815, 9.859, 6.082], [-4.688, 9.859, 6.082], [-4.688, 2.507, 6.082], [-14.069, 9.859, 6.082], [-1.561, 2.507, 6.082], [-12.507, 7.494, 7.195], [-9.38, 7.494, 7.195], [-6.253, 7.494, 7.195], [-3.126, 7.494, 7.195], [0.0, 0.142, 7.195], [0.0, 7.494, 7.195], [-10.944, 13.334, 7.532], [-10.944, 5.982, 7.532], [-7.817, 5.982, 7.532], [-4.69, 5.982, 7.532], [1.564, 5.982, 7.532], [-1.563, 5.982, 7.532], [-12.507, 11.84, 7.851], [-9.38, 11.84, 7.851], [-9.38, 4.488, 7.851], [-6.254, 4.488, 7.851], [0.0, 4.488, 7.851], [-3.127, 4.488, 7.851], [-10.944, 9.488, 9.018], [-7.817, 9.488, 9.018], [-4.69, 9.488, 9.018], [-1.563, 9.488, 9.018], [-14.071, 9.488, 9.018], [-1.563, 2.136, 9.018], [-12.508, 7.98, 9.327], [-9.381, 7.98, 9.327], [-6.254, 7.98, 9.327], [-3.127, 7.98, 9.327], [0.0, 0.628, 9.327], [0.0, 7.98, 9.327], [-10.944, 13.829, 9.653], [-10.946, 6.478, 9.646], [-7.82, 6.479, 9.641], [-4.691, 6.481, 9.645], [1.565, 6.479, 9.654], [-1.562, 6.482, 9.65], [-12.5, 11.483, 10.806], [-9.373, 11.484, 10.802], [-6.256, 11.494, 10.779], [-6.266, 4.154, 10.794], [-0.002, 4.14, 10.802], [-3.14, 4.152, 10.801], [-10.941, 9.986, 11.119], [-7.815, 9.986, 11.096], [-4.695, 9.993, 11.092], [-4.698, 2.65, 11.113], [-14.07, 9.992, 11.128], [-1.568, 2.648, 11.126], [-12.509, 8.471, 11.483], [-9.384, 8.466, 11.47], [-6.256, 8.468, 11.471], [-3.126, 8.481, 11.48], [-0.002, 1.128, 11.494], [-0.0, 8.488, 11.493], [-10.936, 13.464, 12.615], [-10.952, 6.132, 12.598], [-7.836, 6.163, 12.611], [-4.704, 6.175, 12.634], [1.58, 6.118, 12.611], [-1.562, 6.149, 12.614], [-12.492, 12.008, 13.007], [-9.361, 12.0, 13.033], [-9.379, 4.682, 13.039], [-6.276, 4.722, 13.044], [-0.006, 4.7, 13.001], [-3.153, 4.734, 13.028], [-10.927, 10.515, 13.157], [-7.777, 10.482, 13.124], [-4.686, 10.519, 13.107], [-4.713, 3.246, 13.136], [-14.095, 10.568, 13.164], [-1.601, 3.261, 13.156], [-9.022, 19.556, 15.514], [-10.057, 15.58, 15.034], [-13.821, 15.657, 15.066], [-12.499, 19.684, 15.506], [-17.753, 15.652, 15.07], [-21.544, 15.588, 15.065], [-16.021, 19.582, 15.572], [-19.825, 19.48, 15.554], [-8.458, 12.13, 15.515], [-6.43, 15.48, 14.987], [-7.384, 18.019, 18.604], [-8.98, 14.37, 18.629], [-13.051, 13.819, 18.699], [-11.435, 17.444, 18.496], [-15.508, 16.799, 18.504], [-19.558, 15.981, 18.568], [-13.956, 20.504, 18.795], [-18.0, 19.686, 18.832], [-22.079, 18.785, 18.701], [-20.51, 22.447, 18.582], [-8.294, 10.298, 21.832], [-6.73, 13.974, 21.832], [-10.795, 13.238, 21.832], [-9.232, 16.914, 21.832], [-13.297, 16.179, 21.832], [-17.362, 15.444, 21.832], [-11.733, 19.855, 21.832], [-15.798, 19.12, 21.832], [-19.863, 18.385, 21.832], [-18.3, 22.061, 21.832], [-9.544, 19.12, 25.036], [-11.108, 15.444, 25.036], [-15.173, 14.709, 25.036], [-13.61, 18.385, 25.036], [-17.675, 17.65, 25.036], [-21.74, 16.914, 25.036], [-16.111, 21.326, 25.036], [-20.176, 20.59, 25.036], [-8.606, 12.503, 25.036], [-7.043, 16.179, 25.036]]}, "work_of_adhesion_is_capped": "The calculated work to part is larger than the metal's own work of cohesion, so the work of adhesion is the latter. The work to part is the interface's, and a margin of under about 0.1 J/m² doesn't settle which would break first.", "notes_on_the_results": {"warnings": ["The first layer's atoms have moved sideways against one another by 1.2 Å in rms, so that layer has turned or rearranged under the rest of the film, and the results are for that structure. In PET-MAD this placing takes 1.75 J/m² to part, against a median of 1.75 for all 16.", "Relaxed from where they part, the two sides would give 2.10 J/m². The work to part is less, since a side lies lower when it's relaxed as it was first made."]}, "run_times": ["search of a film's placings with PET-MAD (130 atoms): 60 s on 16 vCPUs (Intel Xeon).", "r²SCAN+rVV10 relaxation of a slab, 5 runs (40 to 130 atoms): 22 to 422 s each on 16 vCPUs (AMD EPYC, Intel Xeon)."]}